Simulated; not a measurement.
{"formula": "YCd4O(BO3)3", "space_group": "Cm", "property": "the band gap in the modified Becke–Johnson potential, a semilocal stand-in for a hybrid", "method": {"name": "the mBJ potential, starting from the crystal as relaxed in r²SCAN", "program": "VASP 6.6.1", "run_in": "mBJ", "in_general": "Tran and Blaha's potential (2009) is made for gaps. It is self-consistent on the ground state's structure and magnetic order, without spin–orbit coupling. In our tests against measured gaps, it erred by 0.2 eV without bias for 29 common s–p semiconductors, where r²SCAN was 0.55 too low. mBJ averaged 0.7 too low for wide-gap insulators, 0.4 for empty d shells and 1.3 for copper(I). Open d shells can be far off. VASP gives the potential and its levels, and our own scripts find the band edges.", "caveats": ["The authors of mBJ fitted its two parameters to the measured band gaps of 23 solids, and this crystal may have been among them."]}, "structure": {"cell": {"a": 7.924, "b": 15.726, "c": 3.491, "beta": 99.99}, "sites": [["Y", "2a", 0.0006, 0, -0.0041], ["Cd", "4b", 0.1401, 0.3882, 0.3351], ["Cd", "4b", 0.2615, 0.184, 0.6337], ["B", "2a", 0.3693, 0, 0.7062], ["B", "4b", 0.4513, 0.3039, 0.0868], ["O", "2a", 0.195, 0, 0.5832], ["O", "2a", 0.8236, 0, 0.4231], ["O", "4b", 0.0879, 0.1417, 0.0681], ["O", "4b", 0.2901, 0.324, 0.8919], ["O", "4b", 0.4556, 0.0763, 0.7671], ["O", "4b", 0.476, 0.2323, 0.3129]], "relaxed_in": "r²SCAN", "starting_structure": "a measured one from the Crystallography Open Database"}, "values": {"band_gap_in_mBJ_in_eV": 4.26, "excess_of_the_least_direct_gap_over_the_band_gap_in_mBJ_in_eV": 0.16}, "notes_on_the_results": {"notes": ["Band gap in mBJ, by VASP, on the structure that r²SCAN gave: 4.26 eV, indirect, from the zone-boundary point k = (0, 1, 0) to Γ. The least direct gap is 4.42 eV, at Γ. Here k is in the reciprocal axes of the conventional cell.", "The potential's strength c, which follows from the cell's mean of |∇ρ|/ρ, is 1.42. Becke and Johnson's own potential has c = 1.", "Band gap in r²SCAN itself, by our DFT code in the ground state: 2.66 eV, indirect, from the zone-boundary point k = (0, 1, 0) to Γ."]}, "run_times": {"this_calculation": ["VASP, mBJ ground state and band-edge search (18 atoms, 48 k-points): 4.4 min on 16 vCPUs (AMD EPYC)."]}}